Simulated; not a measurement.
{"material": "amorphous Ti₅₁B₃₈Ta₁₁", "family": "amorphous metals", "design": {"base": "Ti", "second": "B", "second_percent": 38, "third": "Ta", "third_percent": 11, "fourth": null, "fourth_percent": 0}, "nominal_atomic_percent": {"B": 38.0, "Ta": 11.0, "Ti": 51.0}, "method": "One cell of this glass, which learned potentials quenched from the melt and DFT then relaxed. One cell's values scatter about the glass's. So fast a quench leaves more disorder than a real glass has, and the composition may really crystallise or unmix. VASP then calculated the cells in r²SCAN at one k-point, without spin. A cell counts as relaxed if no force is over 0.15 eV/Å. For the moduli, our DFT code relaxed the atoms of this cell further, to a tolerance of 0.01 eV/Å, in r²SCAN at one k-point, at VASP's volume and with spin treated as in VASP. No atom moved by more than 0.02 Å. Our DFT code then relaxed the atoms again under each of six strains, at ±1%. A cell gives no moduli if an atom then moves by over 0.15 Å. One k-point is coarse for a metal, so a finer mesh could move the moduli either way. The moduli are Voigt's averages, an upper bound. Neighbours are counted within the mean of their solid-angle shells (but within 0.4 Å of the sum of their covalent radii for a pair of B or P with B, Si, P or Ge), and their means are over the atoms. The mean bond length averages each kind of bond's median. The formation energy is from the elements' crystals and molecules, whose runs had their own cutoff and k-meshes, with no correction.", "check_against_measurements": {"summary": "Against measurements on amorphous metals, this method's mean error, and its root-mean-square error in a change, were: density 3% high and 9% (31 cases); Young's modulus 9% low and 17% (58 cases, and 2 with no value). Over amorphous materials of all sorts, they were 1% high and 2% for 50 bond lengths, and 1% high and 13% for 53 coordination numbers. No formation energy or thermal conductivity was compared. Magnetisations were compared almost only for alloys rich in Fe, Co and Ni. The spins start parallel, so a dilute alloy can keep a moment here and really be no ferromagnet, as Co₄₅Y₅₅ did, with 0.12 T. Moduli for which DFT relaxed the atoms under strain, as here, weren't compared with measurements. In those that were, a learned potential proposed how the atoms shift, which relaxes them less fully, and so gives stiffer values. So this record's method is probably further below measured moduli, on average, than that comparison shows.", "properties": {"density": {"bar": "missed, with an error in a change of 9%, against a bar of 5.5% and 80% for predicting no change", "least_change_taken_as_resolved": "10%"}, "Young's modulus": {"bar": "unchecked", "least_change_taken_as_resolved": "22%"}}}, "atoms_in_the_cell": {"B": 39, "Ta": 11, "Ti": 52}, "density_g_per_cm3": 6.212, "youngs_modulus_gpa": 180.531, "mean_coordination": 11.216, "mean_bond_length_angstrom": 2.594, "formation_energy_ev_per_atom": -0.356, "bulk_modulus_gpa": 157.965, "shear_modulus_gpa": 68.93, "failures": [], "structure_from_the_learned_potential": {"cubic_cell_side_angstrom": 10.955, "positions_angstrom": {"B": [[0.807, 10.225, 1.37], [7.29, 4.583, 4.433], [4.846, 8.441, 4.875], [9.621, 5.367, 9.215], [6.241, 0.846, 2.89], [2.533, 7.428, 10.794], [4.4, 0.641, 2.609], [7.625, 10.224, 8.788], [4.053, 4.6, 4.424], [9.155, 2.194, 9.608], [6.284, 10.509, 9.681], [3.87, 0.11, 6.243], [8.917, 6.99, 9.35], [7.923, 9.951, 7.153], [5.547, 8.665, 1.026], [0.473, 2.617, 3.764], [0.479, 5.223, 8.657], [10.251, 1.562, 10.81], [10.106, 5.0, 0.887], [5.659, 7.423, 3.768], [7.213, 9.297, 1.295], [2.217, 9.243, 7.985], [3.626, 1.046, 1.179], [0.286, 5.688, 2.012], [0.551, 9.059, 7.827], [5.494, 4.51, 7.263], [5.739, 3.829, 4.33], [9.913, 6.671, 1.541], [10.634, 10.757, 10.89], [3.564, 0.114, 10.625], [7.522, 1.234, 1.716], [4.994, 7.49, 2.196], [5.104, 10.138, 5.383], [9.009, 8.506, 4.084], [4.884, 0.478, 9.467], [4.774, 3.691, 5.803], [9.866, 2.895, 3.141], [4.42, 4.407, 0.743], [8.521, 3.882, 9.61]], "Ta": [[8.927, 4.98, 2.809], [9.819, 9.381, 6.101], [4.252, 9.054, 9.674], [1.577, 1.191, 0.144], [10.172, 0.918, 2.062], [9.627, 9.214, 9.091], [3.362, 7.0, 4.05], [9.938, 3.558, 7.71], [0.863, 5.255, 6.303], [8.183, 10.369, 3.038], [0.232, 9.715, 3.648]], "Ti": [[9.684, 3.94, 5.132], [5.813, 4.312, 9.825], [3.312, 9.549, 1.442], [0.606, 3.461, 1.622], [8.467, 6.464, 5.336], [6.989, 8.744, 5.309], [4.537, 2.39, 7.626], [6.796, 1.894, 9.477], [1.453, 10.759, 6.24], [3.118, 9.93, 4.295], [5.809, 10.724, 7.475], [8.695, 0.997, 7.571], [1.397, 9.382, 10.192], [10.917, 3.626, 10.155], [7.669, 5.272, 7.93], [5.742, 5.969, 5.529], [10.212, 6.868, 7.551], [5.059, 6.54, 8.381], [8.145, 5.731, 0.115], [5.857, 2.701, 1.467], [7.557, 7.463, 2.52], [2.767, 4.927, 10.018], [5.542, 9.611, 3.127], [10.133, 1.225, 4.998], [1.435, 8.028, 5.893], [2.706, 5.772, 1.56], [3.991, 2.423, 10.359], [1.562, 4.781, 3.797], [1.788, 3.09, 8.213], [5.684, 0.002, 0.738], [4.847, 1.574, 4.647], [2.306, 2.672, 5.549], [3.399, 3.164, 2.353], [8.365, 0.152, 10.788], [6.977, 3.082, 6.235], [0.044, 0.807, 8.694], [2.924, 0.402, 8.405], [2.093, 7.078, 8.482], [7.212, 0.402, 5.263], [9.675, 8.908, 1.079], [0.222, 6.589, 10.558], [7.699, 2.48, 3.593], [7.407, 7.915, 7.714], [7.089, 8.429, 10.279], [1.212, 7.851, 1.948], [3.358, 5.23, 6.643], [1.954, 0.985, 3.017], [4.846, 6.666, 0.111], [5.657, 5.291, 2.577], [10.601, 6.935, 3.961], [3.972, 8.678, 6.808], [8.686, 3.041, 0.843]]}}, "structure_relaxed_by_dft": {"cubic_cell_side_angstrom": 10.942, "positions_angstrom": {"B": [[0.793, 10.227, 1.365], [7.259, 4.546, 4.476], [4.871, 8.41, 4.863], [9.593, 5.287, 9.112], [6.223, 0.856, 2.922], [2.371, 7.414, 10.796], [4.379, 0.672, 2.65], [7.615, 10.134, 8.783], [4.09, 4.611, 4.412], [9.135, 2.163, 9.581], [6.297, 10.548, 9.662], [3.866, 0.114, 6.243], [8.885, 6.888, 9.152], [7.885, 9.882, 7.144], [5.506, 8.717, 1.019], [0.497, 3.077, 4.376], [0.433, 5.158, 8.612], [10.212, 1.532, 10.791], [10.296, 5.023, 0.888], [5.85, 7.436, 3.823], [7.213, 9.323, 1.273], [2.138, 9.292, 8.002], [3.63, 1.111, 1.218], [0.273, 5.669, 2.167], [0.506, 8.894, 7.732], [5.321, 4.543, 7.404], [5.705, 3.81, 4.364], [9.932, 6.648, 1.541], [10.619, 10.738, 10.904], [3.565, 0.184, 10.626], [7.533, 1.251, 1.748], [5.29, 7.504, 2.228], [5.053, 10.102, 5.379], [9.074, 8.539, 4.011], [4.894, 0.504, 9.482], [4.732, 3.749, 5.852], [9.912, 2.801, 3.521], [4.413, 4.403, 0.647], [8.515, 3.867, 9.539]], "Ta": [[8.926, 4.91, 2.735], [9.81, 9.372, 6.066], [4.212, 9.046, 9.724], [1.57, 1.252, 0.216], [10.1, 0.908, 2.064], [9.615, 9.088, 9.119], [3.527, 6.989, 3.78], [10.011, 3.433, 7.699], [0.911, 4.984, 6.314], [8.171, 10.372, 3.071], [0.292, 9.742, 3.617]], "Ti": [[9.465, 4.128, 5.222], [5.967, 4.413, 9.915], [3.219, 9.688, 1.463], [0.422, 3.328, 1.965], [8.216, 6.567, 5.082], [7.014, 8.825, 5.299], [4.535, 2.355, 7.623], [6.835, 1.962, 9.364], [1.427, 10.704, 6.258], [3.077, 9.896, 4.268], [5.755, 10.574, 7.513], [8.704, 0.888, 7.553], [1.356, 9.376, 10.162], [10.867, 3.602, 10.232], [7.693, 5.2, 7.762], [5.694, 5.983, 5.562], [10.19, 6.761, 7.354], [5.072, 6.61, 8.334], [8.272, 5.754, 0.086], [5.9, 2.755, 1.487], [7.682, 7.504, 2.481], [3.386, 4.965, 9.348], [5.541, 9.613, 3.121], [10.182, 1.245, 5.056], [1.463, 7.896, 5.809], [2.071, 5.057, 0.794], [4.007, 2.496, 10.375], [1.719, 4.865, 3.724], [1.772, 3.016, 8.335], [5.695, 0.042, 0.741], [4.818, 1.61, 4.664], [2.414, 2.602, 5.684], [3.597, 3.267, 2.452], [8.362, 0.15, 10.751], [6.899, 3.076, 6.273], [0.063, 0.74, 8.719], [2.937, 0.43, 8.423], [1.974, 7.088, 8.453], [7.092, 0.431, 5.305], [9.714, 8.926, 1.158], [0.031, 6.709, 10.418], [7.697, 2.459, 3.655], [7.407, 7.843, 7.678], [7.045, 8.41, 10.269], [1.299, 7.701, 1.892], [3.327, 5.44, 6.485], [1.96, 1.127, 3.078], [4.507, 6.694, 0.367], [5.869, 5.323, 2.633], [10.562, 6.914, 4.009], [3.86, 8.682, 6.76], [8.53, 3.018, 0.727]]}}, "run_times": ["tight r²SCAN relaxation in our DFT code, 6 runs (98 to 102 atoms): 15 to 37 s each on 16 vCPUs (AMD EPYC, Intel Xeon).", "r²SCAN relaxations in our DFT code at a strain of each sign, 21 runs (98 to 102 atoms): 40 to 155 s each on 16 vCPUs (AMD EPYC, Intel Xeon)."]}